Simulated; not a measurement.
{"formula": "Hf2Ru3Sb2", "space_group": "R3m", "property": "electronic permittivity and Born charges", "method": {"name": "HSE06 perturbation theory, with the ions held, on the structure from r²SCAN", "program": "dft", "known_error": "In our tests of HSE06 on 19 crystals without moments, the electronic permittivity was typically 2% from the measured one, and at worst 35% too low."}, "notes": ["The structure's stability wasn't tested in HSE06.", "The values leave out spin–orbit coupling."], "caution": "Some of these results are doubtful; see the notes after them.", "values": {"electronic_permittivity": null, "refractive_index": null, "principal_refractive_indices": null, "birefringence": null, "reflectance_below_the_gap": null, "electronic_polarisability_Å3_per_formula_unit": null, "electronic_permittivity_tensor": null, "born_charges_e": null}, "structure": {"cell": {"a": 4.481, "c": 21.853}, "sites": [["Hf", "3a", 0, 0, 0], ["Hf", "3a", 0, 0, 0.4928], ["Ru", "3a", 0, 0, 0.1245], ["Ru", "3a", 0, 0, 0.6189], ["Ru", "3a", 0, 0, 0.8731], ["Sb", "3a", 0, 0, 0.2517], ["Sb", "3a", 0, 0, 0.7433]], "relaxed_in": "r²SCAN", "starting_structure": "a calculated one from the Open Quantum Materials Database"}, "ground_state": {"method": "r²SCAN", "program": "dft", "energy_above_hull_meV_per_atom": 0, "magnetic_order": "none"}, "notes_on_the_results": {"notes": ["Those differ slightly, which adds to the error of any difference between the runs, and can by itself fail a check.", "The numbers that follow are only as calculated, and are too unsure to count as results. The response to a field didn't converge with the k-points of our usual mesh, and no finer one was run.", "Electronic permittivity ε∞, with the ions held: 19.17 in the plane of a and b and 18.28 along c, with a mean of 18.88. Well below the gap and above the vibrations, the mean gives a refractive index of 4.345, and the birefringence is 0.103, with the lower index for a field along c.", "Born charges in e, as means over directions, with their range over an element's sites: Hf +4.25 to +4.76, Ru −7.38 to −3.80, Sb +3.71 to +5.05.", "Where the gap without exact exchange is narrow or closed, as it is here, HSE06's electronic permittivity can be far off.", "The remaining notes are on the crystal's structure and ground state.", "Without spin–orbit coupling, a narrow gap in r²SCAN of a compound of Sb, Te, Hg or Tl can be too wide as well as too narrow."]}, "run_times": {"this_property": ["HSE06 single point (7 atoms, 64 k-points): 13 s on 16 vCPUs (AMD EPYC).", "HSE06 DFPT permittivity and Born charges with their ground state (7 atoms, 64 k-points): 7.3 min on 16 vCPUs (AMD EPYC).", "r²SCAN DFPT permittivity and Born charges with their ground state (7 atoms, 64 k-points): 2.2 min on 4 vCPUs (AMD EPYC).", "r²SCAN DFPT permittivity and Born charges with their ground state (7 atoms, 196 k-points, further k-points of its own for the field's response): 45 s on 16 vCPUs (AMD EPYC).", "Together these used 2.4 vCPU-hours."]}}